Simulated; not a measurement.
{"fragment": "SiH3Cl", "formula": "SiH3Cl", "covered_by": "C6H6*, 3 in the cell, or 1.7 a nm²", "abbreviations": {"C6H6": "benzene, C6H6"}, "face": "C54-TiSi₂(111)", "about": "Part of a network of reactions for the thermal atomic layer deposition of TiSi2 on itself. The slab was cut from the crystal at rev-vdW-DF2's lattice (a = 4.805, b = 8.267, c = 8.541 Å), and is 6.9 Å thick, with its lowest 42% of atoms held and Si outermost. In rev-vdW-DF2 it had the lowest surface energy of 26 endings of 9 low-index faces that aren't polar, each in its smallest cell, at chemical potentials midway between those of the film's equilibria with its two neighbouring solids. In rev-vdW-DF2's tests of this slab with Cl, CO and an adatom, a finer k-mesh than the energies' moved an energy of adsorption by up to 0.01 eV (1.1%), a wider cell (where the site was the same) by 0.006 eV (0.5%), and more held layers by 0.04 eV (3.5%), where the percentages are of those energies' mean size. The film is taken to be this form of the crystal, though it may grow in another, or be amorphous.", "method": "Plane-wave PAW DFT in our DFT code. rev-vdW-DF2 made the structures and vibrations, from starts that learned potentials proposed, and r²SCAN+rVV10, optB88-vdW and RPBE are single points on those structures. optB88-vdW is close kin to rev-vdW-DF2, so their agreement shows little. RPBE has no dispersion, so it binds large fragments too weakly, to the slab and to each other. A star marks what is adsorbed. Energies are electronic, with no zero-point energy unless they say so. PET-MAD ran with D3 dispersion. The slab is Ti32Si64, with its lowest 40 atoms held, in a cell of 1.82 nm² by 25 Å, with a dipole correction. Its k-mesh is 2×2 shifted for structures and 2×2 shifted for energies, which are extrapolated from a Gaussian smearing of 0.2 eV. Each energy had a search for lower electronic states. rev-vdW-DF2's also tested for a magnet, and the other methods have spin only where it found one. In a bond or a structure the slab's atoms are marked (s) and the layer's (l), and z is from the slab's highest atom under the layer alone. Atoms count as bonded within 1.22 times the sum of their covalent radii plus 0.1 Å, and hollows of different stacking aren't told apart. Wavenumbers are with the slab held still, so by the reduced mass the stretch of a bond to one of its atoms is too low, by up to about half where that atom is much the lighter. The layer is held still too, so the stretch of a heavy atom's bond to one of its light atoms can be several times too low. The layer's copies are spectators, and whatever the equation names is added to them. Every structure has that same count, which stay whole on the slab but are arranged anew, and its energy is taken against the layer alone, as its own search arranged it, which needn't be the lowest way. What is added can squeeze the spectators into the rest of a small cell, which can cost more than on a wide face at this coverage. Only a metal atom that is added, bare or in a complex, may bond to spectators, and not if one of its ligands is their like. Any other bond to one counts as another species, and so as another step. Whether such a layer would form, or last at a process's temperature, isn't tested here.", "the_layer_alone_in_rev-vdW-DF2": {"copies_by_their_bonds": {"no bond to the slab": 3}}, "known_errors": ["Against 9 binding energies of H, O and small molecules on Ru, Rh and Ir, derived from measurements, the mean absolute error was 0.33 eV (29% of the mean size) in rev-vdW-DF2, 0.49 (43%) in r²SCAN+rVV10, 0.33 (29%) in optB88-vdW and 0.29 (25%) in RPBE. In rev-vdW-DF2, all of them were too strong. RPBE's error is mostly that of NH₃ and two alkanes, which it binds too weakly or not at all. In rev-vdW-DF2, 7 differences between them of over 0.2 eV (0.61 on average) were 25% off, and 100% had the right sign. So rev-vdW-DF2 missed our pass mark (0.2 eV and 25%, with differences under 50% off and 85% right in sign). Trends between faces are barely tested. No measured case had a halogen, a precursor or a large ligand, or was on Mo or a compound.", "That check is of clean faces. Among spectators only two values were checked, water's binding among O on Ru and CO's barrier to burning among O on Rh (with 0.44 of a layer, against the measured 0.5), and the mean absolute error was 0.18 eV (20% of the mean size) in rev-vdW-DF2, 0.33 (37%) in r²SCAN+rVV10, 0.18 (21%) in optB88-vdW and 0.27 (30%) in RPBE. These are too few for a pass.", "A lower arrangement may exist. A fragment that is no step's reactant has seldom had such a start.", "Of 161 random states and tops on covered faces, a search twice as long from another seed found one lower by over 0.1 eV for 29 (18%), by 1.12 eV at most, and only a higher one for 25. It found one for 1 of the 2 that had none.", "In 14 random cases with no spin in the narrower cells, VASP's r²SCAN+rVV10 gave the saddles' heights over their two ends within 0.008 eV of this program's on average (1.0% of their mean size), and 0.04 eV at worst."], "search": "The learned potential PET-MAD relaxed 56 starts, and then 40 changes to the lowest. The starts brought the free molecule down onto the layer or into a hole in it, or took its poses from the clean face, so a lower form may lie behind a barrier. Another learned potential relaxed the lowest again. DFT relaxed 6 of the proposed structures. The given state is from one that was taken from the path of a step.", "reaction": "SiH3Cl(g) → SiH3Cl*", "its_energy_eV": {"covered": {"rev-vdW-DF2": -0.54, "r²SCAN+rVV10": -0.55, "optB88-vdW": -0.52, "RPBE": 0.27, "range": "0.82 eV, 174% of their mean size (0.03 eV without RPBE)", "signs": "differ, but only by RPBE's"}}, "entrance": "PET-MAD pressed the molecule through the layer onto the slab and lifted it off in several ways, and DFT relaxed only the highest point of the lowest one or two, with the height of its centre held and springs that keep its bonds from stretching far, which can raise it. A point whose layer then moved by over 0.8 Å is passed over, so the easiest way in may be lower. It lay 5.3 Å from the slab, and at -0.21 eV against the free molecule in rev-vdW-DF2. So no clear barrier over the gas was seen, but the potential may hide one further in. The layer moved by up to 0.5 Å in that relaxation, so a point further in may lie higher.", "in_rev-vdW-DF2": {"bonded": "Si to 1 Si and 1 Ti; H to 1 Ti", "bonds_to_the_slab_Å": {"Si1–Si(s)": [2.74], "Si1–Ti(s)": [2.77], "H2–Ti(s)": [1.82]}, "own_bonds_Å": {"Si1–H2": 1.65, "Si1–H3": 1.5, "Si1–H4": 1.5, "Si1–Cl5": 2.15}, "bader_charge_e": -0.38, "bader_charges_e": {"Si1": 2.24, "H2": -0.59, "H3": -0.65, "H4": -0.63, "Cl5": -0.76}, "work_function_eV": {"the_layer_alone": 4.35, "with_it": 4.62}, "wavenumbers_cm-1": "39 60 105 127 175 378 413 545 714 772 855 1028 1550 2079 2100", "to_the_nearest_spectators_Å": ["Cl5–H(l) 3.00", "Cl5–H(l) 3.07", "Si1–H(l) 3.58"], "structure_Å": "Si1 0.00 0.00 1.73; H2 0.94 0.99 0.81; H3 -0.68 0.98 2.64; H4 -0.72 -1.31 1.83; Cl5 1.78 -0.44 2.85; Ti(s) 0.31 0.85 -0.89; Si(s) -2.05 0.35 -0.05; H(l) 1.45 -3.40 3.26; H(l) 1.60 2.62 2.94; H(l) -3.31 -0.04 3.10"}, "notes": ["So that value says nothing of the layer's effect, and isn't given."], "doubts": ["Some of these results are doubtful; see the notes after them."], "notes_on_the_results": {"doubts": ["SiH3Cl* has a pose 0.17 eV lower in rev-vdW-DF2 that counts as broken, though its Si–H distance is only 2.01 Å, so its energy depends on where a bond is taken to end.", "In rev-vdW-DF2 4 of 6 starts of SiH3Cl* didn't stay as they were. The lowest of those became SiH2Cl* + H*, 0.17 eV below the given state, which may be short-lived."]}, "run_times": ["a search for a fragment's layers with the learned potential PET-MAD (192 atoms): 5,663 s on 16 vCPUs (AMD EPYC).", "anneals by molecular dynamics, and relaxations with a learned potential, and not DFT (132 atoms): 143 s on one shared H100.", "relaxations with a learned potential, and not DFT, 2 runs (132 to 137 atoms): 3 s each on one shared H100.", "rev-vdW-DF2 relaxation of a slab in our DFT code, 10 runs (132 to 137 atoms): 187 to 771 s each on 16 vCPUs (AMD EPYC, Intel Xeon).", "rev-vdW-DF2 single point on a slab in our DFT code, with a search for lower electronic states, 6 runs (132 to 137 atoms): 32 to 369 s each on 16 vCPUs (AMD EPYC, Intel Xeon).", "a search for a fragment's poses with the learned potential PET-MAD (101 atoms): 320 s on 16 vCPUs (AMD EPYC).", "a search for a fragment's poses among spectators with the learned potential PET-MAD (137 atoms): 1,177 s on 16 vCPUs (AMD EPYC).", "r²SCAN+rVV10 single point on a slab in our DFT code, with a search for lower electronic states, 4 runs (132 to 137 atoms): 152 to 742 s each on 16 vCPUs (AMD EPYC, Intel Xeon).", "optB88-vdW single point on a slab in our DFT code, with a search for lower electronic states, 4 runs (132 to 137 atoms): 45 to 104 s each on 16 vCPUs (AMD EPYC, Intel Xeon).", "RPBE single point on a slab in our DFT code, with a search for lower electronic states, 4 runs (132 to 137 atoms): 31 to 54 s each on 16 vCPUs (AMD EPYC, Intel Xeon).", "rev-vdW-DF2 force constants of an adsorbate by finite differences in our DFT code (137 atoms): 470 s on 16 vCPUs (AMD EPYC).", "rev-vdW-DF2 relaxation with a molecule's height held in our DFT code, with the learned potential PET-MAD choosing the steps, 2 runs (137 atoms): 179 to 227 s each on 16 vCPUs (AMD EPYC)."]}